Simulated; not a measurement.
{"formula": "RbNd2CuS4", "space_group": "Cmcm", "property": "refractive index and optical absorption", "method": {"name": "r²SCAN by independent particles, moved to HSE06's gap, without excitons, local fields, phonons or spin–orbit coupling", "program": "our DFT code"}, "notes": ["The 4f electrons of Nd are held in the core, so every transition from or to them is missing, and the real crystal can absorb light below these onsets.", "The onsets share the error of HSE06's gap. In our tests on 80 compounds of Cu or Ag, HSE06 missed the measured gap by 0.35 eV on average, and was usually too narrow.", "Coordinates of k are in the reciprocal axes of the conventional cell.", "The remaining notes are on the crystal's structure and ground state.", "Nd is calculated as trivalent, with its 4f electrons held in the core, so their moment and levels are left out. Its PAW file is pslibrary's, regenerated with an added f projector that was set by agreement with VASP.", "r²SCAN puts Cu's and Ag's filled d levels too high, so such a compound's gap is typically 0.6 to 1.1 eV too narrow, and can close."], "caution": "Some of these results are doubtful; see the notes after them.", "structure": {"cell": {"a": 4.088, "b": 14.112, "c": 14.05}, "sites": [["Rb", "4c", 0, 0.1054, 0.25], ["Nd", "8f", 0, 0.3653, 0.0612], ["Cu", "4c", 0, 0.8347, 0.25], ["S", "4a", 0, 0, 0], ["S", "4c", 0, 0.4234, 0.25], ["S", "8f", 0, 0.2606, 0.6135]], "relaxed_in": "r²SCAN", "starting_structure": "a measured one from the Crystallography Open Database"}, "values": {"refractive_index_at_long_wavelengths": 2.37, "electronic_permittivity": 5.64, "refractive_index_at_589_nm": 2.54, "refractive_index_at_589_nm_by_polarisation": {"along a": 2.55, "along b": 2.43, "along c": 2.64}, "birefringence_at_long_wavelengths": 0.146, "birefringence_at_589_nm": 0.216, "abbe_number": null, "onset_of_direct_absorption_at_1_per_μm_eV": 3.02, "onset_above_band_gap_eV": 1.19, "onset_of_direct_absorption_at_10_per_μm_eV": 3.42, "direct_absorption_at_589_nm_per_μm": 0.7, "efficiency_of_an_ideal_solar_cell_0.5_μm_thick_by_direct_absorption_percent": 11.7}, "ground_state": {"method": "r²SCAN", "program": "our DFT code", "energy_above_hull_meV_per_atom": 0, "magnetic_order_without_4f_moments": "none"}, "notes_on_the_results": {"notes": ["Every transition is moved up by 0.72 eV, which makes the least direct gap 1.90 eV, as in HSE06. The band gap in HSE06 is 1.83 eV, and without phonons nothing is absorbed between the two.", "The transition across r²SCAN's least direct gap, at the zone-boundary point k = (0, 1, 0), is forbidden or nearly so: its Kane energy 2|p|²/m is under 0.01 eV. The first transition at that point whose mean Kane energy is 1 eV or more lies 1.73 eV higher.", "Direct absorption that is under 1 per μm, but can still matter in a thick piece, begins at the least direct gap of 1.90 eV.", "Some polarisation reaches 1 per μm at 1.98 eV, but from 2.43 to 2.95 eV none does, and only at 3.12 eV do they all. By axis, it is first reached at 3.11 eV along a, 1.98 eV along b and 3.12 eV along c. In between, the strongest absorption falls back to 0.45 per μm, at 2.89 eV.", "Up to 9 eV, the mean ε₂, smoothed, has peaks of 7.4 at 4.0 eV and 6.7 at 8.1 eV.", "Light of 589 nm lies above the direct gap, so the index there is the real part of a complex one, which we haven't tested and which can change fast with the wavelength. The mean index rises by 0.1013 from 656 to 486 nm, for an Abbe number of 15.2, which doesn't count, since the crystal absorbs at or near those wavelengths.", "Sunlight (AM1.5G) offers 18.8 mA/cm² above the band gap of 1.83 eV, of which a film 500 nm thick on a mirror, with no reflection at its front, absorbs 8.4 by direct transitions. With only the radiative loss of a perfect absorber with that gap, a film's efficiency would be 11.7%.", "A weaker band lies below the main absorption, and the onset at 1 per μm may be either's."], "on_the_method": {"known_error": "We have no test with 4f electrons held in the core, and in our tests on 54 other crystals with direct gaps over 1.2 eV, it missed the refractive index measured below the gap by 3% on average."}}, "run_times": {"this_property": ["Our DFT code, HSE06 single point with band energies (16 atoms, 40 k-points, bands at 2 k-points): 1.7 min on 32 vCPUs (AMD EPYC).", "Our DFT code, r²SCAN single point with independent-particle optics, 2 runs (16 atoms, 48 k-points): 29 s (1 k-point for the optics, 45 empty bands) and 8.5 min (94 empty bands) on 4 vCPUs (AMD EPYC).", "Together these used 90 vCPU-minutes."]}}